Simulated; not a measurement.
{"formula": "Ru2Re(NH3)10Cl10", "space_group": "C2/m", "property": "altermagnetism and spin splitting", "method": {"name": "r²SCAN+rVV10", "program": "dft", "known_error": "Its classing of a given order agreed with a second analysis for all 137 antiferromagnets in our tests, so it is as sure as the calculated order and structure."}, "notes": ["In the calculated order, spins are opposed in all of the Re–Ru pairs at 5.75 Å and in none at 5.85 Å. The real crystal's pattern can be another.", "The values leave out spin–orbit coupling.", "The remaining notes are on the crystal's structure and ground state.", "Without a U, the gap in r²SCAN+rVV10 of a compound with moments on an open d shell can be several times too narrow.", "The magnetic orders were compared without spin–orbit coupling, which is strong on Re, and can change which is lowest.", "r²SCAN+rVV10 can choose the wrong magnetic order, or give one to a crystal that really has none."], "values": {"is_altermagnet": false, "largest_spin_moment_within_a_sphere_μB": 1.8}, "structure": {"cell": {"a": 11.054, "b": 7.986, "c": 13.282, "beta": 99.98}, "sites": [["Ru", "4i", 0.3272, 0, 0.6976], ["Re", "2a", 0, 0, 0], ["N", "4i", 0.5029, 0, 0.7879], ["N", "8j", 0.1127, 0.3101, 0.3942], ["N", "8j", 0.2347, 0.3141, 0.2098], ["H", "4i", 0.4329, 0, 0.2599], ["H", "8j", 0.0199, 0.3984, 0.8349], ["H", "8j", 0.0205, 0.2867, 0.3805], ["H", "8j", 0.1334, 0.344, 0.4696], ["H", "8j", 0.1559, 0.1983, 0.3882], ["H", "8j", 0.1825, 0.3003, 0.1389], ["H", "8j", 0.1794, 0.1544, 0.8022], ["H", "8j", 0.2589, 0.3008, 0.7559], ["Cl", "4g", 0, 0.2944, 0], ["Cl", "4i", 0.0114, 0, 0.1807], ["Cl", "4i", 0.1337, 0, 0.5946], ["Cl", "4i", 0.2159, 0, 0.0225], ["Cl", "4i", 0.319, 0, 0.3763]], "relaxed_in": "r²SCAN+rVV10", "starting_structure": "a calculated one from the Materials Project"}, "ground_state": {"method": "r²SCAN+rVV10", "program": "dft", "energy_above_hull_meV_per_atom": 36, "magnetic_order": "antiferromagnetic"}, "notes_on_the_results": {"notes": ["It isn't an altermagnet, since a translation takes one spin's atoms to the other's, which makes the two spins' bands the same at every k-point. None of the orders that were searched is one."]}}